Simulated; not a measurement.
{"formula": "SmAlO3", "space_group": "Pnma", "property": "the electronic and static permittivities, Born charges and optical vibrations at Γ", "method": {"name": "the dielectric response, starting from the crystal as relaxed in HSE06+D3", "program": "our DFT code", "run_in": "HSE06+D3", "by_quantity": ["birefringence: HSE06+D3, of the electrons alone, at long wavelengths; in size", "refractive index: HSE06+D3, of the electrons alone, at long wavelengths"], "in_general": "Perturbation theory gives the electronic permittivity and, except in most magnets, the Born charges. Where it can't take the ground state's functional, another stands in. Harmonic vibrations give the ions' part. Against measurements, r²SCAN's electronic permittivity was typically 5% off (HSE06's 2%), at worst 31% high or 66% low, and the top frequency 3%. Across 120 crystals, r²SCAN's static permittivity was typically 4% off below 20, and 21% above. Our DFT code gives the electrons' response and force constants. A repeat uses VASP. Our own scripts take slopes where runs give only forces or Berry phases, impose symmetry and sum rules, find the modes, and apply Gonze and Lee's formulas.", "caveats": ["Our DFT code calculated the response to a field and the vibrations at Γ by perturbation theory in HSE06+D3, for the relaxed crystal. The force constants come from a coarser k-mesh than usual, and are corrected by the change that r²SCAN shows between the two. The field's k-mesh was a little too coarse. So the response is corrected by two thirds of the change that r²SCAN shows from that mesh to a converged one, since HSE06's electronic permittivity changed by about that share in our tests.", "Our PAW files hold the 4f electrons of Sm in the core, as those of a trivalent ion, so its 4f moments and levels are left out unless a method treats that shell by name."]}, "structure": {"cell": {"a": 5.236, "b": 7.391, "c": 5.235}, "sites": [["Sm", "4c", 0.0286, 0.25, 0.4931], ["Al", "4a", 0, 0, 0], ["O", "4c", 0.4904, 0.25, 0.5671], ["O", "8d", 0.2232, 0.5358, 0.7238]], "relaxed_in": "HSE06+D3", "starting_structure": "a measured one from the Crystallography Open Database"}, "values": {"electronic_permittivity": 3.95, "static_permittivity": 17.7, "refractive_index": 1.987, "birefringence": 0.034, "lowest_optical_vibration_at_Γ_in_cm⁻¹": 85, "highest_vibration_at_Γ_without_the_longitudinal_shift_in_cm⁻¹": 795, "highest_vibration_at_Γ_with_the_longitudinal_shift_in_cm⁻¹": 795}, "notes_on_the_results": {"notes": ["Our DFT code calculated the response to a field and the vibrations at Γ by perturbation theory in HSE06+D3, for the relaxed crystal. The force constants come from a coarser k-mesh than usual, and are corrected by the change that r²SCAN shows between the two. The field's k-mesh was a little too coarse. So the response is corrected by two thirds of the change that r²SCAN shows from that mesh to a converged one, since HSE06's electronic permittivity changed by about that share in our tests. Uncorrected, its mean is 3.94.", "Electronic permittivity ε∞, with the ions held: 3.95 along a, 3.88 along b and 4.02 along c, with a mean of 3.95. Well below the gap and above the vibrations, the mean gives a refractive index of 1.987, and the birefringence is 0.034.", "Born charges in e, as means over directions: Sm +4.08, Al +2.95, O1 −2.34, O2 −2.35.", "Static permittivity, with the ions free and the cell held: 19.4 along a, 16.9 along b and 16.9 along c, with a mean of 17.7. Of the 13.8 that the ions add to the mean, 3.37 comes from the vibration at 203 cm⁻¹ (kinetic energy 49% O, 35% Sm and 16% Al), 2.87 from that at 213 cm⁻¹ (51% O, 32% Sm and 17% Al) and 2.67 from that at 224 cm⁻¹ (49% O, 32% Sm and 19% Al). The lowest vibration that adds 0.1 or more is at 144 cm⁻¹ (90% Sm), and adds 0.35. The polar vibrations' mean frequency, weighted by what each adds and taken over inverse squares, is 241 cm⁻¹.", "Optical vibrations at Γ, without the longitudinal shift, run from 85 to 795 cm⁻¹, and number 57. The lowest one's kinetic energy is 87% Sm and 13% O, and the highest one's 100% O. With the field that a long polar wave brings, the polar vibrations reach 792 cm⁻¹ at most, so the highest frequency is still the 795 of one that isn't polar."]}, "run_times": {"this_calculation": ["Our DFT code, HSE06+D3 DFPT Γ-point phonons with their ground state (20 atoms, 24 k-points): 9.8 min on 16 vCPUs (AMD EPYC).", "Our DFT code, r²SCAN DFPT Γ-point phonons with their ground state, 2 runs (20 atoms): 66 s (24 k-points) and 88 s (54 k-points) on 16 vCPUs (AMD EPYC).", "Our DFT code, HSE06 single point (20 atoms, 18 k-points): 20 s on 16 vCPUs (Intel Xeon).", "Our DFT code, HSE06 DFPT permittivity and Born charges with their ground state (20 atoms, 18 k-points): 10 min on 16 vCPUs (AMD EPYC).", "Our DFT code, r²SCAN DFPT permittivity and Born charges with their ground state (20 atoms, 18 k-points): 50 s on 4 vCPUs (AMD EPYC).", "Our DFT code, r²SCAN DFPT permittivity and Born charges with their ground state (20 atoms, 54 k-points): 44 s on 16 vCPUs (AMD EPYC).", "Together these used 6.3 vCPU-hours."]}}